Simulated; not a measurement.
{"formula": "TiNb3(PO4)6", "space_group": "P1", "property": "electric field gradients and quadrupole couplings", "method": {"name": "r²SCAN+U (U = 1.4 eV on Ti)", "program": "dft", "known_error": "In our tests on 74 crystals, none a known magnet or with a U, 83 quadrupole couplings lay typically 10% from the measured ones, but small ones can be far off, and in four salts with nearly degenerate d orbitals Fe's Mössbauer splittings were mostly 1.6 to 3 times too large."}, "notes": ["The gradients are for atoms at rest. Vzz is the tensor's principal value of largest size. A coupling is the size of eQVzz/h, for the isotope's tabulated quadrupole moment Q (Stone, IAEA, INDC(NDS)-0833, 2021). A site's number counts its element's sites in the structure's order.", "The gradients are those of the magnetic state, whose order, uneven filling of the orbitals or slight distortion can give a site a gradient or an asymmetry that the structure's symmetry forbids. Where it makes a site's atoms differ, the largest is given. An NQR line leaves out the hyperfine field of that order, which would split it.", "The remaining notes are on the crystal's structure and ground state.", "r²SCAN+U can choose the wrong magnetic order, or give one to a crystal that really has none.", "A U can give moments to a compound with one d electron that really has none, as it does the metal SrVO₃, and VO₂, whose ions really pair.", "With a U, an order of the d orbitals can distort a crystal far more than it really does."], "caution": "Some of these results are doubtful; see the notes after them.", "structure": {"cell": {"a": 8.689, "b": 8.691, "c": 8.935, "alpha": 90.18, "beta": 118.84, "gamma": 119.96}, "sites": [["Ti", "1a", 0, 0, 0], ["Nb", "1a", 0.0007, 0.4995, 0.5004], ["Nb", "1a", 0.5672, 0.2827, 0.8495], ["Nb", "1a", 0.5671, 0.7831, 0.3467], ["P", "1a", 0.0655, 0.3917, 0.1705], ["P", "1a", 0.0666, 0.1738, 0.6781], ["P", "1a", 0.501, 0.1083, 0.1744], ["P", "1a", 0.5065, 0.8905, 0.68], ["P", "1a", 0.7842, 0.6737, 0.1732], ["P", "1a", 0.7879, 0.6135, 0.6785], ["O", "1a", 0.0555, 0.156, 0.8387], ["O", "1a", 0.0557, 0.2159, 0.1465], ["O", "1a", 0.0695, 0.435, 0.3397], ["O", "1a", 0.0875, 0.3554, 0.6433], ["O", "1a", 0.2657, 0.1907, 0.7055], ["O", "1a", 0.273, 0.5623, 0.1993], ["O", "1a", 0.2881, 0.729, 0.6408], ["O", "1a", 0.3135, 0.0942, 0.153], ["O", "1a", 0.4929, 0.9282, 0.1988], ["O", "1a", 0.5048, 0.8598, 0.5091], ["O", "1a", 0.5156, 0.0722, 0.7059], ["O", "1a", 0.52, 0.1382, 0.0121], ["O", "1a", 0.6324, 0.4949, 0.0089], ["O", "1a", 0.633, 0.4408, 0.7042], ["O", "1a", 0.6384, 0.7088, 0.1977], ["O", "1a", 0.6502, 0.6402, 0.506], ["O", "1a", 0.6815, 0.8971, 0.8434], ["O", "1a", 0.7101, 0.2699, 0.3454], ["O", "1a", 0.869, 0.0072, 0.5054], ["O", "1a", 0.8765, 0.3808, 0.0071], ["O", "1a", 0.902, 0.6305, 0.3422], ["O", "1a", 0.9188, 0.5617, 0.6473], ["O", "1a", 0.9377, 0.7848, 0.8403], ["O", "1a", 0.9415, 0.8386, 0.1546]], "relaxed_in": "r²SCAN+U (U = 1.4 eV on Ti)", "starting_structure": "a calculated one from the Materials Project"}, "values": {"sites": {"Ti": {"Vzz_1e21_V_per_m2": 7.93, "asymmetry": 0.14, "isotope": "49Ti", "quadrupole_coupling_size_MHz": 47.4, "highest_NQR_line_MHz": 10.1}, "Nb1": {"Vzz_1e21_V_per_m2": 2.4, "asymmetry": 0.32, "Vzz_axis": "at 63° to its shortest bond (to O)", "isotope": "93Nb", "quadrupole_coupling_size_MHz": 18.5, "highest_NQR_line_MHz": 3.06}, "Nb2": {"Vzz_1e21_V_per_m2": 2.28, "asymmetry": 0.37, "Vzz_axis": "at 49° to its shortest bond (to O)", "isotope": "93Nb", "quadrupole_coupling_size_MHz": 17.6, "highest_NQR_line_MHz": 2.9}, "Nb3": {"Vzz_1e21_V_per_m2": -0.93, "asymmetry": 0.8, "Vzz_axis": "at 18° to its shortest bond (to O)", "isotope": "93Nb", "quadrupole_coupling_size_MHz": 7.23, "highest_NQR_line_MHz": 1.14}, "P1": {"Vzz_1e21_V_per_m2": -2.8, "asymmetry": 0.36}, "P2": {"Vzz_1e21_V_per_m2": -3.08, "asymmetry": 0.33}, "P3": {"Vzz_1e21_V_per_m2": -3.58, "asymmetry": 0.27}, "P4": {"Vzz_1e21_V_per_m2": -3.26, "asymmetry": 0.27}, "P5": {"Vzz_1e21_V_per_m2": -3.56, "asymmetry": 0.2}, "P6": {"Vzz_1e21_V_per_m2": -2.6, "asymmetry": 0.4}, "O1": {"Vzz_1e21_V_per_m2": 9.04, "asymmetry": 0.08, "isotope": "17O", "quadrupole_coupling_size_MHz": 5.6, "highest_NQR_line_MHz": 1.68}, "O2": {"Vzz_1e21_V_per_m2": 9.29, "asymmetry": 0.05, "isotope": "17O", "quadrupole_coupling_size_MHz": 5.75, "highest_NQR_line_MHz": 1.72}, "O3": {"Vzz_1e21_V_per_m2": 9.79, "asymmetry": 0.08, "isotope": "17O", "quadrupole_coupling_size_MHz": 6.06, "highest_NQR_line_MHz": 1.82}, "O4": {"Vzz_1e21_V_per_m2": 9.33, "asymmetry": 0.04, "isotope": "17O", "quadrupole_coupling_size_MHz": 5.78, "highest_NQR_line_MHz": 1.73}, "O5": {"Vzz_1e21_V_per_m2": 9.38, "asymmetry": 0.04, "isotope": "17O", "quadrupole_coupling_size_MHz": 5.8, "highest_NQR_line_MHz": 1.74}, "O6": {"Vzz_1e21_V_per_m2": 9.42, "asymmetry": 0.08, "isotope": "17O", "quadrupole_coupling_size_MHz": 5.83, "highest_NQR_line_MHz": 1.75}, "O7": {"Vzz_1e21_V_per_m2": 9.32, "asymmetry": 0.05, "isotope": "17O", "quadrupole_coupling_size_MHz": 5.77, "highest_NQR_line_MHz": 1.73}, "O8": {"Vzz_1e21_V_per_m2": 9.09, "asymmetry": 0.1, "isotope": "17O", "quadrupole_coupling_size_MHz": 5.63, "highest_NQR_line_MHz": 1.68}, "O9": {"Vzz_1e21_V_per_m2": 9.28, "asymmetry": 0.08, "isotope": "17O", "quadrupole_coupling_size_MHz": 5.74, "highest_NQR_line_MHz": 1.72}, "O10": {"Vzz_1e21_V_per_m2": 9.7, "asymmetry": 0.0, "isotope": "17O", "quadrupole_coupling_size_MHz": 6.01, "highest_NQR_line_MHz": 1.8}, "O11": {"Vzz_1e21_V_per_m2": 9.33, "asymmetry": 0.05, "isotope": "17O", "quadrupole_coupling_size_MHz": 5.77, "highest_NQR_line_MHz": 1.73}, "O12": {"Vzz_1e21_V_per_m2": 9.75, "asymmetry": 0.07, "isotope": "17O", "quadrupole_coupling_size_MHz": 6.04, "highest_NQR_line_MHz": 1.81}, "O13": {"Vzz_1e21_V_per_m2": 9.66, "asymmetry": 0.1, "isotope": "17O", "quadrupole_coupling_size_MHz": 5.98, "highest_NQR_line_MHz": 1.79}, "O14": {"Vzz_1e21_V_per_m2": 9.48, "asymmetry": 0.07, "isotope": "17O", "quadrupole_coupling_size_MHz": 5.87, "highest_NQR_line_MHz": 1.76}, "O15": {"Vzz_1e21_V_per_m2": 9.25, "asymmetry": 0.07, "isotope": "17O", "quadrupole_coupling_size_MHz": 5.72, "highest_NQR_line_MHz": 1.72}, "O16": {"Vzz_1e21_V_per_m2": 9.84, "asymmetry": 0.02, "isotope": "17O", "quadrupole_coupling_size_MHz": 6.09, "highest_NQR_line_MHz": 1.83}, "O17": {"Vzz_1e21_V_per_m2": 8.99, "asymmetry": 0.05, "isotope": "17O", "quadrupole_coupling_size_MHz": 5.56, "highest_NQR_line_MHz": 1.67}, "O18": {"Vzz_1e21_V_per_m2": 9.64, "asymmetry": 0.09, "isotope": "17O", "quadrupole_coupling_size_MHz": 5.96, "highest_NQR_line_MHz": 1.79}, "O19": {"Vzz_1e21_V_per_m2": 9.77, "asymmetry": 0.01, "isotope": "17O", "quadrupole_coupling_size_MHz": 6.05, "highest_NQR_line_MHz": 1.81}, "O20": {"Vzz_1e21_V_per_m2": 9.84, "asymmetry": 0.09, "isotope": "17O", "quadrupole_coupling_size_MHz": 6.09, "highest_NQR_line_MHz": 1.82}, "O21": {"Vzz_1e21_V_per_m2": 9.66, "asymmetry": 0.1, "isotope": "17O", "quadrupole_coupling_size_MHz": 5.98, "highest_NQR_line_MHz": 1.79}, "O22": {"Vzz_1e21_V_per_m2": 9.4, "asymmetry": 0.05, "isotope": "17O", "quadrupole_coupling_size_MHz": 5.82, "highest_NQR_line_MHz": 1.75}, "O23": {"Vzz_1e21_V_per_m2": 9.25, "asymmetry": 0.04, "isotope": "17O", "quadrupole_coupling_size_MHz": 5.73, "highest_NQR_line_MHz": 1.72}, "O24": {"Vzz_1e21_V_per_m2": 9.06, "asymmetry": 0.06, "isotope": "17O", "quadrupole_coupling_size_MHz": 5.61, "highest_NQR_line_MHz": 1.68}}}, "ground_state": {"method": "r²SCAN+U", "program": "dft", "energy_above_hull_meV_per_atom": 0, "magnetic_order": "ferromagnetic", "kind_of_order_is_decided_in_this_method": false}, "notes_on_the_results": {"notes": ["By Löwdin's projections, Nb1's d orbitals hold 2.89 electrons, and dxy + dx²−y² − (dxz + dyz)/2 − dz² is +0.03, with z along the axis of Vzz; Nb2's d orbitals hold 2.88 electrons, and dxy + dx²−y² − (dxz + dyz)/2 − dz² is +0.02, with z along the axis of Vzz; Nb3's d orbitals hold 2.89 electrons, and dxy + dx²−y² − (dxz + dyz)/2 − dz² is −0.02, with z along the axis of Vzz. These counts move charge from anions to cations, so they compare only between sites with like neighbours, and to about 0.03 electron. A positive imbalance makes Vzz more positive, but uneven p orbitals, which aren't counted, often outweigh it.", "Where the asymmetry is near 1, Vzz's sign and axis say little.", "The remaining notes are on the crystal's structure and ground state.", "The crystal's structure is within 0.1 Å of space group R3.", "The crystal's relaxation began in space group R3 with 34 atoms in the primitive cell, and didn't keep that symmetry.", "The magnetic order is undecided, since the lowest states are too close to rank with confidence. The spins lie 8.7 Å or more apart and hardly couple, so they would be paramagnetic at all but the lowest temperatures.", "The electrons with a U may settle in several states, and this is the lowest that a search found in this cell."]}, "run_times": {"this_property": ["r²SCAN+U single point with electric field gradients (34 atoms, 108 k-points, spin-polarised): 1.9 min on 16 vCPUs (AMD EPYC).", "r²SCAN+U single point (34 atoms, 108 k-points, spin-polarised): 2.6 min on 16 vCPUs (AMD EPYC).", "Together these used 73 vCPU-minutes."]}}